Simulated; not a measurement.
{"formula": "Tl2CrS3", "space_group": "C2/c", "property": "band gap", "method": {"name": "HSE06, without phonons or spin–orbit coupling, but for the values that name the coupling", "program": "dft", "known_error": "In our tests on 44 magnetic insulators of 3d metals, HSE06 missed the measured gap, mostly an edge of absorption, by 0.7 eV on average, and was usually too wide."}, "notes": ["Whether the gap is direct is judged in the zone of the magnetic cell, which is twice as large as the crystal's primitive cell and folds its bands.", "HSE06 can open a false gap in a magnetic chalcogenide, pnictide or intermetallic compound of V, Cr, Fe, Co or Ni that is really a metal, or make a real gap far too wide: in one of our tests three times the measured one.", "That is with the moments along c, and is only an estimate, since a magnet's band edges may be other states in the two methods.", "The remaining notes are on the crystal's structure and ground state.", "r²SCAN+rVV10 can choose the wrong magnetic order, or give one to a crystal that really has none."], "values": {"band_gap_eV": 0.69, "gap_type": "indirect", "least_direct_gap_eV": 0.79, "band_gap_with_spin_orbit_eV": 0.68}, "structure": {"cell": {"a": 12.104, "b": 7.649, "c": 6.45, "beta": 98.53}, "sites": [["Tl", "8f", 0.1622, 0.1453, 0.1637], ["Cr", "4e", 0, 0.574, 0.25], ["S", "4e", 0, 0.8609, 0.25], ["S", "8f", 0.1231, 0.4434, 0.4917]], "relaxed_in": "r²SCAN+rVV10", "starting_structure": "a calculated one from the Alexandria database"}, "ground_state": {"method": "r²SCAN+rVV10", "program": "dft", "energy_above_hull_meV_per_atom": 111, "band_gap_eV": 0.32, "band_gap_with_spin_orbit_eV": 0.31, "magnetic_order": "antiferromagnetic"}, "notes_on_the_results": {"notes": ["The gap with spin–orbit coupling is HSE06's, less the 0.01 eV that the coupling takes from the gap in r²SCAN+rVV10 on this structure.", "The coupling changes the ground state's gap by at most a third, and on average narrows its direct gaps by under a third of the least one, so the bands are taken not to be inverted by it."]}, "run_times": {"this_property": ["HSE06 single point with band energies (24 atoms, 12 k-points, bands at 8 k-points, spin-polarised): 72 s on 16 vCPUs (Intel Xeon).", "PBEsol+U single point, 6 runs (24 atoms, 6 k-points, spin-polarised): 14 to 23 s each on 4 vCPUs (Intel Xeon), summing to 1.8 min.", "PBEsol+U search for the lowest filling of the orbitals (24 atoms, 6 k-points, spin-polarised, light settings): 2.0 min on 4 vCPUs (Intel Xeon).", "HSE06 single point (24 atoms, 12 k-points, spin-polarised): 64 s on 16 vCPUs (Intel Xeon).", "Together these used 51 vCPU-minutes."]}}